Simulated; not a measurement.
{"formula": "NaCuZrTe3", "space_group": "Pnma", "property": "orbital make-up of the electronic states", "method": {"name": "r²SCAN+rVV10, with Löwdin's projections of the states", "program": "our DFT code", "known_error": "In our tests on 61 crystals, our DFT code and VASP agreed within 0.05 eV on a centre and 1 point on a share nine times in ten, but another choice of orbitals often changes a share by 10 to 60% of itself, and typically moves a centre by 0.1 eV, or by 0.3 for an early metal's d and 0.7 for a metal's p."}, "notes": ["Our DFT code projects the states on free atoms' orbitals, made orthogonal by Löwdin's method, and our own script averages over energy, so counts and shares are approximate.", "A shell's centre is the mean energy of the middle 80% of its filled states, over all its element's atoms, and its marks are the means around their 10% and 90% points. Its count includes its share of the bonds, so a formally empty shell has one too.", "Energies are from the valence-band top, and states are counted down to −12 eV, or −17 for Zr 4d, Te 5s and Te 5p. A shell may have gaps between its marks, so its centre is a mean and needn't be a level. Weight in a distant band can pull a mark far out, and the centre too.", "The shares of the highest filled and the lowest empty state are means over any states that are degenerate with them. Those within 0.3 eV can differ, since a flatter band nearby can outweigh that state.", "The rest of the states lies in shells that aren't named, such as most elements' outer s, or in no orbital, as between the atoms. Most metals' empty p shells aren't projected on, so their neighbours' counts and shares take in part of that weight.", "These states are calculated without spin–orbit coupling, which would split Te 5p, and could mix or swap the make-up of the band edges.", "The remaining notes are on the crystal's structure and ground state.", "r²SCAN+rVV10 puts Cu's and Ag's filled d levels too high, so such a compound's gap is typically 0.6 to 1.1 eV too narrow, and can close.", "With spin–orbit coupling a gap in r²SCAN+rVV10 is usually too narrow, so it needn't be nearer the real one than the gap without."], "structure": {"cell": {"a": 14.403, "b": 4.078, "c": 11.009}, "sites": [["Na", "4c", 0.2256, 0.25, 0.0506], ["Cu", "4c", 0.4928, 0.25, 0.5915], ["Zr", "4c", 0.0093, 0.25, 0.318], ["Te", "4c", 0.1053, 0.25, 0.5623], ["Te", "4c", 0.3584, 0.25, 0.7509], ["Te", "4c", 0.3922, 0.25, 0.386]], "relaxed_in": "r²SCAN+rVV10", "starting_structure": "a calculated one from the Materials Project"}, "values": {"filled_shells": {"Cu 3d": {"electrons_per_atom": 9.8, "centre_eV": -2.74, "lower_mark_eV": -3.8, "upper_mark_eV": -1.5}, "Zr 4d": {"electrons_per_atom": 2.9, "centre_eV": -2.96, "lower_mark_eV": null, "upper_mark_eV": -1.2}, "Te 5s": {"electrons_per_atom": 1.8, "centre_eV": -11.34, "lower_mark_eV": -11.9, "upper_mark_eV": -8.9}, "Te 5p": {"electrons_per_atom": 4.7, "centre_eV": -2.89, "lower_mark_eV": -4.7, "upper_mark_eV": -1.0}}, "shares_within_0.3_eV_of_the_valence_band_top_percent": {"Te 5p": 63, "Cu 3d": 18, "Zr 4d": 16, "the rest": 2}, "shares_within_0.3_eV_of_the_conduction_band_bottom_percent": {"Zr 4d": 77, "Te 5p": 14, "Cu 3d": 1, "Te 5s": 1, "the rest": 7}, "shares_of_the_highest_filled_state_percent": {"Te 5p": 61, "Cu 3d": 20, "Zr 4d": 18, "the rest": 1}, "shares_of_the_lowest_empty_state_percent": {"Zr 4d": 77, "Te 5p": 10, "Cu 3d": 3, "the rest": 9}}, "ground_state": {"method": "r²SCAN+rVV10", "program": "our DFT code", "energy_above_hull_meV_per_atom": 0, "magnetic_order": "none"}, "notes_on_the_results": {"notes": ["Part of Zr 4d lies far down, among the s bands, which pull its lower mark down to −7.6 eV, so that isn't given as a value.", "The remaining notes are on the crystal's structure and ground state.", "Spin–orbit coupling takes the ground state's density of states at the Fermi level from 0.00 to 0.03 per eV per atom."]}, "run_times": {"this_property": ["Our DFT code, r²SCAN+rVV10 single point with density of states (24 atoms, 63 k-points, 280-point k-mesh for the density of states): 89 s on 16 vCPUs (AMD EPYC)."]}}